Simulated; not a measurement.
{"formula": "IrN2", "space_group": "P2_1/c", "property": "Seebeck coefficient against doping and temperature", "of": {"carriers": "electrons"}, "method": {"name": "Boltzmann equation at a constant relaxation time, on r²SCAN's bands with spin–orbit coupling", "program": "The DFT code and BoltzTraP2 26.3.1", "known_error": "In our tests on 18 doped crystals with gaps under 1 eV in r²SCAN, it missed 76 measured coefficients by 24 μV/K in the median, and nine in ten by under 100."}, "notes": ["BoltzTraP2 interpolated the bands from 634 k-points that symmetry leaves distinct, and misses further points near the edges by about 1 meV.", "The undoped values hang on the gap, and the coefficient above all on the assumption that electrons and holes have the same relaxation time. At 300 K they hold only for a perfect crystal, since a real one's defects can outnumber so few carriers.", "Each mass is that of one parabolic band with as many electrons and the same conductivity or Seebeck coefficient. Those are of the electrons alone, and count the undoped crystal's own among them.", "The values without an axis are for grains of all orientations side by side. In so low a symmetry the axes are the conductivity's principal ones, which are found anew at each doping and temperature.", "While one sign of carrier conducts, the coefficient depends on how the relaxation time changes with energy, and not on its length. The second set of values has scattering in proportion to the density of states, which in doped crystals missed measurements by more, nearly always falling short, and sometimes had the wrong sign.", "Doping only moves the Fermi level in the static crystal's bands, which is crude at 10²¹ per cm³. Phonon drag and polarons are left out, and whether the crystal can be so doped or so heated isn't calculated."], "caution": "Some of these results are doubtful; see the notes after them.", "values": {"net_doping_per_cm3": [1e+18, 1e+19, 1e+20, 1e+21], "seebeck_coefficient_microvolt_per_K": {"300 K": [-668, -470, -274, -101], "600 K": [175, -369, -358, -175], "900 K": [191, 136, -269, -225]}, "seebeck_coefficient_with_scattering_by_density_of_states_microvolt_per_K": {"300 K": [-617, -426, -232, -61], "600 K": [372, 108, -292, -124], "900 K": [257, 253, 14, -172]}, "seebeck_coefficient_by_axis_microvolt_per_K": {"best conducting": {"300 K": [-659, -461, -265, -91], "600 K": [208, -469, -346, -162], "900 K": [230, 178, -349, -215]}, "second": {"300 K": [-680, -482, -287, -116], "600 K": [-140, -355, -378, -195], "900 K": [377, -134, -259, -242]}, "third": {"300 K": [-695, -500, -303, -120], "600 K": [461, 48, -357, -174], "900 K": [-68, 369, 53, -199]}}, "conductivity_over_relaxation_time_1e18_per_ohm_m_s": {"300 K": [0.018, 0.18, 1.8, 16], "600 K": [0.15, 0.19, 1.5, 14], "900 K": [1.4, 1.3, 1.7, 13]}, "conductivity_over_relaxation_time_by_axis_1e18_per_ohm_m_s": {"best conducting": {"300 K": [0.034, 0.34, 3.4, 28], "600 K": [0.18, 0.3, 2.7, 23], "900 K": [1.9, 1.7, 2.5, 20]}, "second": {"300 K": [0.017, 0.17, 1.7, 17], "600 K": [0.13, 0.21, 1.6, 16], "900 K": [1.1, 1.1, 2.0, 16]}, "third": {"300 K": [0.003, 0.03, 0.31, 3.5], "600 K": [0.12, 0.066, 0.32, 3.1], "900 K": [1.1, 0.98, 0.55, 2.6]}}, "undoped_seebeck_coefficient_microvolt_per_K": {"300 K": 402, "600 K": 258, "900 K": 197}, "undoped_seebeck_coefficient_with_scattering_by_density_of_states_microvolt_per_K": {"300 K": 742, "600 K": 373, "900 K": 257}, "undoped_seebeck_coefficient_by_axis_microvolt_per_K": {"best conducting": {"300 K": 286, "600 K": 299, "900 K": 235}, "second": {"300 K": 787, "600 K": 474, "900 K": 377}, "third": {"300 K": -66, "600 K": -53, "900 K": -60}}, "undoped_conductivity_over_relaxation_time_1e18_per_ohm_m_s": {"300 K": 0.0006, "600 K": 0.16, "900 K": 1.4}, "undoped_conductivity_over_relaxation_time_by_axis_1e18_per_ohm_m_s": {"best conducting": {"300 K": 0.00076, "600 K": 0.2, "900 K": 1.9}, "second": {"300 K": 0.00067, "600 K": 0.14, "900 K": 1.2}, "third": {"300 K": 0.00036, "600 K": 0.13, "900 K": 1.1}}, "undoped_carriers_of_each_sign_per_cm3": {"300 K": 8000000000000000.0, "600 K": 2.5e+18, "900 K": 2.5e+19}, "fermi_level_above_the_conduction_band_bottom_eV": {"300 K": [-0.14, -0.08, -0.02, 0.08], "600 K": [-0.28, -0.21, -0.09, 0.05], "900 K": [-0.3, -0.29, -0.19, 0.0]}, "conductivity_mass_in_electron_masses": {"300 K": [1.6, 1.6, 1.6, 1.7], "600 K": [1.8, 1.8, 1.8, 2.0], "900 K": [2.1, 2.1, 2.1, 2.2]}, "seebeck_mass_in_electron_masses": {"300 K": [3.9, 3.9, 3.8, 3.7], "600 K": [3.8, 3.8, 3.8, 3.9], "900 K": [3.9, 3.9, 3.9, 4.0]}, "highest_power_factor_over_relaxation_time_1e10_W_per_m_K2_s": {"300 K": 19, "600 K": 44, "900 K": 65}, "doping_at_that_power_factor_per_cm3": {"300 K": 5e+20, "600 K": 1e+21, "900 K": 1e+21}, "seebeck_coefficient_at_that_power_factor_microvolt_per_K": {"300 K": -152, "600 K": -175, "900 K": -225}, "gap_of_these_bands_eV": 0.46}, "structure": {"cell": {"a": 4.837, "b": 4.899, "c": 4.877, "beta": 108.02}, "sites": [["Ir", "4e", 0.2327, 0.0004, 0.2203], ["N", "4e", 0.185, 0.0977, 0.7999], ["N", "4e", 0.3249, 0.5869, 0.1585]], "relaxed_in": "r²SCAN", "starting_structure": "a calculated one from the Open Quantum Materials Database"}, "ground_state": {"method": "r²SCAN", "program": "dft", "energy_above_hull_meV_per_atom": 323, "magnetic_order": "none"}, "notes_on_the_results": {"notes": ["The undoped crystal's own electrons and holes change the coefficient by 10 μV/K or more up to 10¹⁹ per cm³ at 600 K and up to 10²⁰ at 900 K, and the second set's often at heavier doping and lower temperature too. Those values, of which some even have their sign reversed, hang on the gap, and on giving electrons and holes the same relaxation time. r²SCAN usually makes a gap too narrow. HSE06 gives these bands a gap of 1.10 eV.", "The bands have a gap of 0.46 eV, against a gap of 0.50 eV without spin–orbit coupling.", "Within 0.3 eV of their bottom, the conduction bands have minima at a point near k = (0.07, 0, −0.27) (2 valleys). Here k is in the reciprocal axes of the conventional cell. Valleys with a barrier of under 15 meV between them count as one.", "The highest power factor is sought among the dopings of 10¹⁷ to 10²¹ per cm³ that give the coefficient the carriers' own sign, and leave the Fermi level within 0.5 eV of the gap. At 600 and 900 K it is still rising at one of those limits.", "The remaining notes are on the crystal's structure and ground state.", "Learned potentials relaxed some other structures of this formula and put them higher, and DFT didn't calculate them, so one may still be lower.", "At its size, the gap in r²SCAN is typically 20 to 40% too narrow, by our tests, and can be under half the real one."]}, "run_times": {"this_property": ["r²SCAN+SOC single point with band energies, 3 runs (12 atoms, 150 k-points): from 19 s (bands at 113 k-points) to 35 s (bands at 263 k-points) on 16 vCPUs (AMD EPYC), summing to 86 s.", "BoltzTraP2, band interpolation and Boltzmann transport (12 atoms, 6 bands, 634 irreducible k-points): 8 s on 4 vCPUs (AMD EPYC).", "BoltzTraP2, band interpolation and search for valleys (12 atoms, 6 bands, 634 irreducible k-points): 6 s on 4 vCPUs (AMD EPYC).", "Together these used 24 vCPU-minutes."]}}